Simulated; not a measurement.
{"formula": "AgSeF5", "space_group": "Cc", "property": "Seebeck coefficient against doping and temperature", "of": {"carriers": "electrons"}, "method": {"name": "Boltzmann equation at a constant relaxation time, on HSE06's bands with spin–orbit coupling, as our own script fitted them to its levels and r²SCAN's", "program": "The DFT code and BoltzTraP2 26.3.1", "known_error": "In our only tests with gaps over 1 eV in r²SCAN, on three oxides and TiCoSb, whose gaps reach 2.2 eV, it fell short of all 14 measured coefficients, typically by a third. Our checks add no k-points between the lines that a note describes, so a value can occasionally be off by several times what they show, above all where many bands cross near an edge, as in a supercell."}, "notes": ["Each mass is that of one parabolic band with as many electrons and the same conductivity or Seebeck coefficient.", "The values without an axis are for grains of all orientations side by side. In so low a symmetry the axes are the conductivity's principal ones, which are found anew at each doping and temperature.", "While one sign of carrier conducts, the coefficient depends on how the relaxation time changes with energy, and not on its length. The second set of values has scattering in proportion to the density of states, which in doped crystals missed measurements by more, nearly always falling short, and sometimes had the wrong sign.", "The highest power factor is sought among the dopings of 10¹⁷ to 10²¹ per cm³ that give the coefficient the carriers' own sign, and leave the Fermi level within 0.5 eV of the gap.", "Doping only moves the Fermi level in the static crystal's bands, which is crude at 10²¹ per cm³. Phonon drag and polarons are left out, and whether the crystal can be so doped or so heated isn't calculated.", "The remaining notes are on the crystal's structure and ground state.", "r²SCAN puts Cu's and Ag's filled d levels too high, so such a compound's gap is typically 1 to 2 eV too narrow, and can close."], "caution": "The crystal's structure or ground state is in some doubt; see the notes after the results.", "structure": {"cell": {"a": 7.794, "b": 6.174, "c": 8.667, "beta": 104.75}, "sites": [["Ag", "4a", 0, 0.0406, 0], ["Se", "4a", 0.0019, 0.4643, 0.7516], ["F", "4a", 0.1029, 0.4163, 0.5998], ["F", "4a", 0.0905, 0.2582, 0.2556], ["F", "4a", 0.2174, 0.3666, 0.8802], ["F", "4a", 0.3134, -0.05, 0.082], ["F", "4a", 0.4385, 0.3338, 0.222]], "relaxed_in": "r²SCAN", "starting_structure": "a calculated one from the Alexandria database"}, "values": {"net_doping_per_cm3": [1e+18, 1e+19, 1e+20, 1e+21], "seebeck_coefficient_microvolt_per_K": {"300 K": [-592, -394, -205, -64], "600 K": [-683, -485, -290, -115], "900 K": [-735, -536, -340, -153]}, "seebeck_coefficient_with_scattering_by_density_of_states_microvolt_per_K": {"300 K": [-542, -345, -156, -18], "600 K": [-623, -425, -230, -53], "900 K": [-673, -475, -278, -90]}, "seebeck_coefficient_by_axis_microvolt_per_K": {"best conducting": {"300 K": [-591, -393, -203, -60], "600 K": [-677, -478, -283, -104], "900 K": [-723, -525, -328, -160]}, "second": {"300 K": [-595, -397, -208, -71], "600 K": [-691, -493, -298, -124], "900 K": [-742, -544, -347, -138]}, "third": {"300 K": [-591, -394, -203, -59], "600 K": [-682, -484, -289, -118], "900 K": [-740, -542, -345, -163]}}, "conductivity_over_relaxation_time_1e18_per_ohm_m_s": {"300 K": [0.021, 0.21, 2.0, 17], "600 K": [0.017, 0.17, 1.7, 14], "900 K": [0.014, 0.13, 1.3, 11]}, "conductivity_over_relaxation_time_by_axis_1e18_per_ohm_m_s": {"best conducting": {"300 K": [0.024, 0.24, 2.3, 19], "600 K": [0.019, 0.19, 1.9, 15], "900 K": [0.014, 0.14, 1.4, 12]}, "second": {"300 K": [0.02, 0.2, 2.0, 17], "600 K": [0.018, 0.17, 1.7, 15], "900 K": [0.014, 0.14, 1.4, 11]}, "third": {"300 K": [0.018, 0.18, 1.8, 14], "600 K": [0.015, 0.15, 1.5, 12], "900 K": [0.012, 0.12, 1.2, 9.9]}}, "fermi_level_above_the_conduction_band_bottom_eV": {"300 K": [-0.12, -0.05, 0.01, 0.14], "600 K": [-0.29, -0.17, -0.04, 0.12], "900 K": [-0.49, -0.31, -0.13, 0.08]}, "conductivity_mass_in_electron_masses": {"300 K": [1.4, 1.4, 1.4, 1.7], "600 K": [1.6, 1.6, 1.7, 2.0], "900 K": [2.1, 2.1, 2.1, 2.5]}, "seebeck_mass_in_electron_masses": {"300 K": [2.1, 2.1, 2.2, 2.2], "600 K": [2.2, 2.2, 2.2, 2.1], "900 K": [2.2, 2.2, 2.2, 2.1]}, "highest_power_factor_over_relaxation_time_1e10_W_per_m_K2_s": {"300 K": 9.5, "600 K": 21, "900 K": 27}, "doping_at_that_power_factor_per_cm3": {"300 K": 3e+20, "600 K": 5e+20, "900 K": 7e+20}, "seebeck_coefficient_at_that_power_factor_microvolt_per_K": {"300 K": -136, "600 K": -163, "900 K": -180}, "gap_of_these_bands_eV": 5.42}, "ground_state": {"method": "r²SCAN", "program": "dft", "energy_above_hull_meV_per_atom": 9, "magnetic_order": "none"}, "notes_on_the_results": {"notes": ["The bands are r²SCAN's, corrected by a fit to HSE06's own levels at 42 k-points. Near the edges the fit misses a point that is left out of it by about 2 meV, on average.", "The bands have a gap of 5.42 eV, against a gap of 3.93 eV in r²SCAN with spin–orbit coupling.", "Within 0.3 eV of their bottom, the conduction bands have minima at the zone-boundary point k = (0.5, 0.5, 0) (2 valleys) and at the zone-boundary point k = (0, 0, 0.5) (one valley, in one spin–orbit branch, 0.26 eV higher). Here k is in the reciprocal axes of the conventional cell. Valleys with a barrier of under 15 meV between them count as one. Where the coupling parts the spins, a valley that is named for a point may lie beside it. Where two bands cross, the interpolation can make the crossing look like a valley.", "The sums count the calculated bands' states within 1.2 eV of the band edges, with BoltzTraP2's limit on the Fermi function's argument (fd._FD_XMAX) set to 60. For the second set, our script finds the mean squared velocity at each energy in bins of 0.005 meV, on up to eight randomly shifted k-meshes.", "BoltzTraP2 interpolated the bands from 1,118 k-points that symmetry leaves distinct, and misses further points near the edges by about 1 meV. The crystal's lattice planes lie up to 8.4 Å apart, so each k-point near a band edge was put on a line of 16 across the zone, at right angles to those planes. As a check, the sums were repeated with lines of half as many, and with a Fourier series that is smoother from one line to the next, each time with other random shifts. That changes the given tables of Seebeck coefficients and conductivities by 1% or less, with a coefficient's size taken as at least 86 μV/K and at most 500.", "The remaining notes are on the crystal's structure and ground state.", "The crystal's relaxation moved far from the starting structure.", "The crystal lies 9 meV per atom above another structure of this formula, one built by analogy with a form of TlTeF₅, in space group Pnma."]}, "run_times": {"this_property": ["r²SCAN+SOC single point with band energies, 5 runs (14 atoms, 48 k-points): from 13 s (bands at 4 k-points) to 36 s (bands at 78 k-points) on 16 vCPUs, summing to 2.1 min.", "Gaussian-process model of a hybrid's correction to the bands, 3 runs: 2 s each on 4 vCPUs, summing to 6 s.", "HSE06+SOC single point with band energies, 3 runs (14 atoms, 30 k-points, light settings): from 2.5 min (bands at 9 k-points) to 3.4 min (bands at 12 k-points) on 16 vCPUs (AMD EPYC), summing to 8.7 min.", "r²SCAN+SOC single point with band energies, 9 runs (14 atoms, 48 k-points): from 90 s (bands at 104 k-points) to 2.2 min (bands at 105 k-points) on 16 vCPUs (Intel Xeon), summing to 16 min.", "BoltzTraP2, band interpolation and Boltzmann transport, 3 runs (14 atoms, 28 bands): from 67 s to 80 s (both of those: 1,118 irreducible k-points) on 4 vCPUs (AMD EPYC), summing to 3.6 min.", "BoltzTraP2, band interpolation and search for valleys (14 atoms, 28 bands, 186 irreducible k-points): 4 s on 4 vCPUs (AMD EPYC).", "Together these used 7.3 vCPU-hours."]}}